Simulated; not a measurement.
{"series": "recombinative desorption, as the crystal changes (reaction: Cl* + H* → HCl(g); face: (001)-2×1; cover of the other sites: none; site: neighbouring atoms of two dimers in one row; strain: strained by +1.5% in its plane)", "what_changes": "the crystal", "about": "These values are gathered from the members' own records, and the series may have further members that aren't given here. A pair of members is compared in the methods that have both. The methods disagree on it if two put it in opposite orders, each by more than any stated margin, and it's otherwise too close to tell if one is within that margin. Signs are counted likewise. A percentage is null where the mean size is within the margin. Agreement between methods doesn't show that they're right.", "quantities": [{"quantity": "the largest rise on the whole way from the reactants to the products, any desorption included, in eV", "methods_and_checks": ["Plane-wave PAW DFT on slabs in the DFT code, with no zero-point terms. A learned potential proposed the structures, r²SCAN+rVV10 converged them, and any other method is a single point on those. This sort of step missed our check against measurements. Against 6 measured barriers to the desorption of H₂ from Si, Ge and diamond, and of HCl and HBr from Ge, with zero-point terms added and the lowest of our mechanisms for each, r²SCAN+rVV10 was off by 0.33 eV on average (15% of their mean size), and too high in 4. On the same structures the error was 0.34 eV (15%) in HSE06-D3(BJ), 0.43 eV (19%) in rev-vdW-DF2, 0.49 eV (21%) in RPBE. Of 8 differences over 0.3 eV between those cases, r²SCAN+rVV10 had the right sign in 8, and was off by 0.63 eV (39%) on average. Most of the references rest on desorption peaks with an assumed prefactor, and are uncertain by about 15%. The largest misses, on diamond, are each for one mechanism. RPBE has no dispersion term, so can put a state that dispersion binds, as it does a large adsorbed molecule, far too high. The methods' agreement is therefore also counted without it."], "members": [{"member": "Ge, at neighbouring atoms of two dimers in one row (Ge–Cl and Ge–H)", "r²SCAN+rVV10": 1.81, "HSE06-D3(BJ)": 1.73, "rev-vdW-DF2": 1.48, "RPBE": 1.24}, {"member": "Si, at neighbouring atoms of two dimers in one row (Si–Cl and Si–H)", "note": "No saddle was found.", "r²SCAN+rVV10": 2.87, "HSE06-D3(BJ)": 2.73, "rev-vdW-DF2": 2.42, "RPBE": 2.12}], "agreement": {"margin": 0.03, "all methods but RPBE": {"on_each_member's_sign": {"agree": 2, "disagree": 0}, "on_each_pair's_order": {"agree": 1, "disagree": 0}}, "all methods": {"on_each_member's_sign": {"agree": 2, "disagree": 0}, "on_each_pair's_order": {"agree": 1, "disagree": 0}}, "HSE06-D3(BJ) against r²SCAN+rVV10": {"on_each_member's_sign": {"agree": 2, "disagree": 0}, "on_each_pair's_order": {"agree": 1, "disagree": 0}, "mean_difference": -0.11, "mean_absolute_difference_as_percent_of_the_mean_size": 4.7, "mean_absolute_difference_in_changes_between_members_as_percent_of_their_mean_size": 5.7}, "rev-vdW-DF2 against r²SCAN+rVV10": {"on_each_member's_sign": {"agree": 2, "disagree": 0}, "on_each_pair's_order": {"agree": 1, "disagree": 0}, "mean_difference": -0.39, "mean_absolute_difference_as_percent_of_the_mean_size": 16.7, "mean_absolute_difference_in_changes_between_members_as_percent_of_their_mean_size": 11.3}, "RPBE against r²SCAN+rVV10": {"on_each_member's_sign": {"agree": 2, "disagree": 0}, "on_each_pair's_order": {"agree": 1, "disagree": 0}, "mean_difference": -0.66, "mean_absolute_difference_as_percent_of_the_mean_size": 28.2, "mean_absolute_difference_in_changes_between_members_as_percent_of_their_mean_size": 17.0}}}, {"quantity": "the reaction energy, in eV", "methods_and_checks": ["Plane-wave PAW DFT on slabs in the DFT code, with no zero-point terms. A learned potential proposed the structures, r²SCAN+rVV10 converged them, and any other method is a single point on those. This sort of step missed our check against measurements. Against 6 measured barriers to the desorption of H₂ from Si, Ge and diamond, and of HCl and HBr from Ge, with zero-point terms added and the lowest of our mechanisms for each, r²SCAN+rVV10 was off by 0.33 eV on average (15% of their mean size), and too high in 4. On the same structures the error was 0.34 eV (15%) in HSE06-D3(BJ), 0.43 eV (19%) in rev-vdW-DF2, 0.49 eV (21%) in RPBE. Of 8 differences over 0.3 eV between those cases, r²SCAN+rVV10 had the right sign in 8, and was off by 0.63 eV (39%) on average. Most of the references rest on desorption peaks with an assumed prefactor, and are uncertain by about 15%. The largest misses, on diamond, are each for one mechanism. RPBE has no dispersion term, so can put a state that dispersion binds, as it does a large adsorbed molecule, far too high. The methods' agreement is therefore also counted without it."], "members": [{"member": "Ge, at neighbouring atoms of two dimers in one row (Ge–Cl and Ge–H)", "r²SCAN+rVV10": 1.81, "HSE06-D3(BJ)": 1.73, "rev-vdW-DF2": 1.48, "RPBE": 1.17}, {"member": "Si, at neighbouring atoms of two dimers in one row (Si–Cl and Si–H)", "r²SCAN+rVV10": 2.87, "HSE06-D3(BJ)": 2.73, "rev-vdW-DF2": 2.42, "RPBE": 2.12}], "agreement": {"margin": 0.03, "all methods but RPBE": {"on_each_member's_sign": {"agree": 2, "disagree": 0}, "on_each_pair's_order": {"agree": 1, "disagree": 0}}, "all methods": {"on_each_member's_sign": {"agree": 2, "disagree": 0}, "on_each_pair's_order": {"agree": 1, "disagree": 0}}, "HSE06-D3(BJ) against r²SCAN+rVV10": {"on_each_member's_sign": {"agree": 2, "disagree": 0}, "on_each_pair's_order": {"agree": 1, "disagree": 0}, "mean_difference": -0.11, "mean_absolute_difference_as_percent_of_the_mean_size": 4.7, "mean_absolute_difference_in_changes_between_members_as_percent_of_their_mean_size": 5.7}, "rev-vdW-DF2 against r²SCAN+rVV10": {"on_each_member's_sign": {"agree": 2, "disagree": 0}, "on_each_pair's_order": {"agree": 1, "disagree": 0}, "mean_difference": -0.39, "mean_absolute_difference_as_percent_of_the_mean_size": 16.7, "mean_absolute_difference_in_changes_between_members_as_percent_of_their_mean_size": 11.3}, "RPBE against r²SCAN+rVV10": {"on_each_member's_sign": {"agree": 2, "disagree": 0}, "on_each_pair's_order": {"agree": 1, "disagree": 0}, "mean_difference": -0.695, "mean_absolute_difference_as_percent_of_the_mean_size": 29.7, "mean_absolute_difference_in_changes_between_members_as_percent_of_their_mean_size": 10.4}}}]}